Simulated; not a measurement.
{"formula": "Tm(OH)2Cl", "space_group": "P2_1/m", "property": "Seebeck coefficient against doping and temperature", "of": {"carriers": "holes"}, "method": {"name": "Boltzmann equation at a constant relaxation time, on r²SCAN's bands with spin–orbit coupling and without rVV10", "program": "VASP 6.6.1 and BoltzTraP2 26.3.1", "known_error": "In our only tests with gaps over 1 eV in r²SCAN, on three oxides and TiCoSb, whose gaps reach 2.2 eV, it fell short of all 14 measured coefficients, typically by a third."}, "notes": ["The bands are VASP's, with its own PAW files, since our DFT code can't give spin–orbit coupling with the PAW files that we made to hold 4f in the core. So their gap without the coupling can differ from the ground state's.", "BoltzTraP2 interpolated the bands from 177 k-points that symmetry leaves distinct, and misses further points near the edges by about 1 meV.", "Each mass is that of one parabolic band with as many holes and the same conductivity or Seebeck coefficient.", "The values without an axis are for grains of all orientations side by side. In so low a symmetry the axes are the conductivity's principal ones, which are found anew at each doping and temperature.", "While one sign of carrier conducts, the coefficient depends on how the relaxation time changes with energy, and not on its length. The second set of values has scattering in proportion to the density of states, which in doped crystals missed measurements by more, nearly always falling short, and sometimes had the wrong sign.", "Doping only moves the Fermi level in the static crystal's bands, which is crude at 10²¹ per cm³. Phonon drag and polarons are left out, and whether the crystal can be so doped or so heated isn't calculated.", "The remaining notes are on the crystal's structure and ground state.", "Tm is calculated as trivalent, with its 4f electrons held in the core, so their moment and levels are left out. Its PAW file is pslibrary's, regenerated with an added f projector that was set by agreement with VASP.", "Tm's empty 4f level may really lie below the conduction band, and narrow the gap.", "The gap in r²SCAN+rVV10 is usually too narrow, unless a real 4f level lies inside it."], "caution": "Some of these results are doubtful; see the notes after them.", "structure": {"cell": {"a": 6.102, "b": 3.512, "c": 6.523, "beta": 105.54}, "sites": [["Tm", "2e", 0.2183, 0.25, 0.3917], ["O", "2e", 0.0454, 0.25, 0.6603], ["O", "2e", 0.6048, 0.25, 0.408], ["H", "2e", 0.1375, 0.25, 0.8066], ["H", "2e", 0.6255, 0.25, 0.2658], ["Cl", "2e", 0.7281, 0.25, 0.9256]], "relaxed_in": "r²SCAN+rVV10", "starting_structure": "a measured one from the Crystallography Open Database"}, "values": {"net_doping_per_cm3": [1e+18, 1e+19, 1e+20, 1e+21], "seebeck_coefficient_microvolt_per_K": {"300 K": [576, 379, 194, 67], "600 K": [682, 484, 291, 127], "900 K": [747, 549, 353, 175]}, "seebeck_coefficient_with_scattering_by_density_of_states_microvolt_per_K": {"300 K": [506, 310, 132, 24], "600 K": [608, 410, 218, 61], "900 K": [668, 470, 275, 99]}, "seebeck_coefficient_by_axis_microvolt_per_K": {"best conducting": {"300 K": [570, 373, 188, 59], "600 K": [670, 472, 278, 113], "900 K": [730, 532, 335, 156]}, "second": {"300 K": [590, 393, 208, 72], "600 K": [693, 495, 300, 167], "900 K": [799, 601, 405, 225]}, "third": {"300 K": [592, 395, 213, 87], "600 K": [720, 522, 329, 128], "900 K": [751, 553, 356, 172]}}, "conductivity_over_relaxation_time_1e18_per_ohm_m_s": {"300 K": [0.019, 0.18, 1.7, 13], "600 K": [0.015, 0.15, 1.4, 12], "900 K": [0.012, 0.12, 1.2, 10]}, "conductivity_over_relaxation_time_by_axis_1e18_per_ohm_m_s": {"best conducting": {"300 K": [0.04, 0.4, 3.7, 25], "600 K": [0.03, 0.3, 2.8, 22], "900 K": [0.023, 0.23, 2.2, 18]}, "second": {"300 K": [0.0085, 0.085, 0.83, 7.4], "600 K": [0.0075, 0.075, 0.74, 7.3], "900 K": [0.0074, 0.074, 0.74, 7.5]}, "third": {"300 K": [0.0074, 0.074, 0.72, 7.2], "600 K": [0.0073, 0.073, 0.73, 6.5], "900 K": [0.0064, 0.064, 0.63, 5.6]}}, "fermi_level_below_the_valence_band_top_eV": {"300 K": [-0.11, -0.05, 0.02, 0.15], "600 K": [-0.28, -0.16, -0.04, 0.13], "900 K": [-0.48, -0.3, -0.12, 0.09]}, "conductivity_mass_in_electron_masses": {"300 K": [1.5, 1.5, 1.6, 2.1], "600 K": [1.9, 1.9, 2.0, 2.4], "900 K": [2.3, 2.3, 2.4, 2.7]}, "seebeck_mass_in_electron_masses": {"300 K": [1.9, 1.9, 2.0, 2.3], "600 K": [2.2, 2.2, 2.2, 2.4], "900 K": [2.4, 2.4, 2.4, 2.6]}, "highest_power_factor_over_relaxation_time_1e10_W_per_m_K2_s": {"300 K": 7.3, "600 K": 19, "900 K": 32}, "doping_at_that_power_factor_per_cm3": {"300 K": 3e+20, "600 K": 8e+20, "900 K": 1e+21}, "seebeck_coefficient_at_that_power_factor_microvolt_per_K": {"300 K": 131, "600 K": 140, "900 K": 175}, "gap_of_these_bands_eV": 5.28}, "ground_state": {"method": "r²SCAN+rVV10", "program": "our DFT code", "energy_above_hull_meV_per_atom": 0, "magnetic_order_without_4f_moments": "none"}, "notes_on_the_results": {"notes": ["The bands have a gap of 5.28 eV, against a gap of 5.32 eV without spin–orbit coupling. The 4f electrons of Tm are held in the core. That leaves out their moments, which would scatter the carriers, and their levels, which may lie in the gap and trap them.", "Within 0.3 eV of their top, the valence bands have maxima at Γ (one valley) and at Γ (one valley, 0.26 eV lower).", "The highest power factor is sought among the dopings of 10¹⁷ to 10²¹ per cm³ that give the coefficient the carriers' own sign, and leave the Fermi level within 0.5 eV of the gap. At 900 K it is still rising at one of those limits."]}, "run_times": {"this_property": ["VASP, r²SCAN single point, 2 runs (12 atoms): 63 s (36 k-points, light settings) and 2.6 min (144 k-points) on 4 vCPUs.", "VASP, r²SCAN single point with band energies (12 atoms, 72 k-points, bands at 142 k-points): 4.0 min on 4 vCPUs (Intel Xeon).", "VASP, r²SCAN+SOC single point with band energies, 2 runs (12 atoms, 72 k-points): 8.3 min (bands at 117 k-points) and 12 min (bands at 88 k-points) on 16 vCPUs.", "BoltzTraP2, band interpolation and Boltzmann transport (12 atoms, 8 bands, 177 irreducible k-points): 4 s on 4 vCPUs (AMD EPYC).", "BoltzTraP2, band interpolation and search for valleys (12 atoms, 8 bands, 177 irreducible k-points): 2 s on 4 vCPUs (AMD EPYC).", "Together these used 6.0 vCPU-hours."]}}